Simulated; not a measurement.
{"material": "perovskite SrZrO₃ with 1 C for Zr in 8 formula units, stress-free", "wanted": "its permittivity, soft modes and gap, as a capacitor's dielectric", "series": ["perovskite SrMO₃ with 1 C for M in 8 formula units, stress-free: M changes", "perovskite SrZrO₃ with 1 M for Zr in 8 formula units, stress-free: M changes", "perovskite AZrO₃ with 1 C for Zr in 8 formula units, stress-free: A changes"], "method": "Plane-wave PAW DFT in VASP 6.6.1 (a patched build, r10 and r13), at 0 K and without spin, in a neutral periodic cell, Sr₈Zr₇CO₂₄. It has a cutoff of 600 eV, mostly the GW potentials, a correction for Pulay stress, and 8 k-points, moved a quarter of a step off Γ. The learned potential PET-MAD searched for distortions from 34 shaken starts, and PBEsol relaxed its lowest 3 minima and went on from the lowest. Each functional relaxed the atoms and the lattice itself, and went on downhill wherever a vibration at Γ was unstable, alone or with a strain, whose stiffness was taken from the learned potential. So only distortions with this cell's period were tried. Force constants are by central differences: along all 117 directions in PBEsol, and along the soft and polar ones (28 in r²SCAN+rVV10 and 28 in the LDA) in the others, with PBEsol's between the rest. Optical permittivities and Born charges are by perturbation theory, which VASP doesn't have for meta-GGAs. So each permittivity that is labelled r²SCAN+rVV10 has that functional's structure and forces, but PBEsol's optical part and Born charges on that structure. For fields of 1 MV/cm, the atoms are relaxed at fixed strain under the field's forces on their zero-field Born charges, with the symmetry that the field leaves. Gaps are on a finer mesh through Γ. A hybrid's is for the r²SCAN+rVV10 structure, as PBEsol's gap there plus the hybrid's change from it on a coarse mesh. The dielectric-dependent hybrid is PBE0 with its share of exact exchange set to 1 over PBEsol's mean optical permittivity there. In the LDA the force constants and the relaxations in a field have a real-space grid twice as fine as the structure's, since the force on Zr is sensitive to it.", "definitions": "Permittivities are relative and at fixed strain, for one domain with classical ions at 0 K, and have no part from moving walls, hopping defects or carriers. a, b and c are the conventional axes of the ideal perovskite structure, as this cell deforms them. Where it shears them, values along a, b and c are along the three perpendicular directions that lie nearest to them. A mean is a third of the trace. A numerical range is for every force constant being 0.1 eV/Å² stiffer or softer, and a permittivity is given as over a value where a direction that carries a dipole is too flat to resolve. The permittivity between two fields is the change in electric displacement over the change in field, each applied to the relaxed cell. An axis's soft mode is the lowest transverse vibration that gives at least a tenth of the ions' permittivity along it, or else the one that gives most. Where several give about a tenth, a slight change in the forces can change which that is. A negative frequency is an imaginary one. A polar distortion is one that allows a polarisation which the ions on their ideal sites wouldn't, and may be only a dopant's off-centring. Shifts are from the nearest ideal sites, less the anions' mean shift. Their polarisation has no part from the electrons, and includes that of the atoms that move around a dopant or vacancy, which isn't ferroelectricity. Space groups hold within 0.012 Å, and coordinations are Hoppe's effective ones. A cell's framework is the bonds of the cations on Zr's sites, up to 1.3 times each one's mean length. The cell counts as its phase while it keeps most of the ideal framework's bonds, gains few others, and keeps roughly its shape, so it may be tilted, distorted, or rebuilt around a dopant.", "known_errors": ["Against measurements, where the first method is judged by marks that were set beforehand. In these checks alone, a cell with any polar distortion counts as having a 1/ε of 0, since none of the measured crystals is ferroelectric.", "1/ε of zirconates, hafnates, scandates and like perovskites at room temperature, in r²SCAN+rVV10, PBEsol and the LDA: 22 values are off by a mean 10%, 13% and 11%, or with signs −2.5%, −8% and −2.3% (mark 20%). That passes.", "1/ε between undoped oxides or their axes, in r²SCAN+rVV10, PBEsol and the LDA: 20 changes are off by 23%, 24% and 26% of their mean size (mark 50%); the sign is right in 20, 20 and 20 of 20 (mark 80%). That passes. Scored again afterwards, with each polar cell's own permittivity: 20 changes are off by 24%, 26% and 26% of their mean size; the sign is right in 20, 19 and 20 of 20.", "1/ε with doping or alloying, in rutile, perovskites and MgO, where Al in rutile has only a sign, in r²SCAN+rVV10, PBEsol and the LDA: 7 changes are off by 132%, 122% and 136% of their mean size (mark 50%); the sign is right in 8, 5 and 7 of 10 (mark 80%). That misses. Scored again afterwards, with each polar cell's own permittivity: 7 changes are off by 62%, 72% and 63% of their mean size; the sign is right in 8, 6 and 7 of 10.", "The permittivity in a field has no check against measurements for such oxides.", "Undoped oxides' soft modes at room temperature, in r²SCAN+rVV10, PBEsol and the LDA: 11 values are off by a mean 17%, 27% and 15%, or with signs −14%, −27% and −9% (mark 15%). That misses.", "Undoped oxides' lattice constants at room temperature, in r²SCAN+rVV10, PBEsol and the LDA: 12 values are off by a mean 0.2%, 0.3% and 1.2%, or with signs −0.2%, −0.3% and −1.2% (mark 0.5%). That passes.", "Undoped oxides' optical permittivity, which for the first method is PBEsol's on its structure, in r²SCAN+rVV10, PBEsol and the LDA: 7 values are off by a mean 15%, 16% and 15%, or with signs 15%, 16% and 15% (mark 10%). That misses.", "Undoped oxides' gaps, mostly optical ones, in HSE06, the dielectric-dependent hybrid, r²SCAN+rVV10, PBEsol and the LDA: 18 values are off by a mean 8%, 6%, 29%, 42% and 40%, or with signs −2.6%, 3.0%, −29%, −42% and −40% (mark 10%); 11 changes are off by 38%, 20%, 38%, 48% and 43% of their mean size (mark 50%); the sign is right in 10, 11, 10, 9 and 10 of 11 (mark 80%). That passes.", "A ferroelectric cell's permittivity is that of one frozen domain. So a dopant or strain that makes it more polar can lower it here, and yet raise it at room temperature, by bringing the Curie point nearer. No such permittivity has a check against measurements.", "A finer k-mesh moved a soft mode's force constant by up to 0.1 eV/Å² in rutile, anatase and SrTiO₃, which is about 3% of a permittivity of 100, and 30% of one of 1,000. Equivalent axes can differ by as much. Four cases were repeated whole on finer meshes, which moved their gaps by under 1%.", "In the first 63 repeats in Quantum ESPRESSO, with other potentials, PBEsol's 1/ε differed by a median 3%. Soft crystals differed more: KTaO₃'s permittivity was about 330 here and 2,500 there, and BaO's 109 and 75.", "A doped cell is one arrangement, and not an average over them. So the arrangement, and the cell's shape, can decide the sign of a change, and of a trend with the share.", "The learned potential slightly favours polar forms. Of the first 135 cells that were searched again from another seed, two ended lower, by 1 and 4 meV per formula unit. "], "static_permittivity_along_a_b_c": {"r²SCAN+rVV10": [27.3, 28.0, 25.8], "PBEsol": [29.5, 29.9, 27.8], "LDA": [26.0, 27.0, 25.4]}, "mean_static_permittivity": {"r²SCAN+rVV10": 27.0, "PBEsol": 29.1, "LDA": 26.1}, "principal_static_permittivities": {"r²SCAN+rVV10": [24.9, 25.3, 30.9], "PBEsol": [26.9, 27.5, 32.9], "LDA": [24.5, 24.6, 29.2]}, "optical_permittivity_along_a_b_c": {"PBEsol on the r²SCAN+rVV10 structure": [4.34, 4.39, 4.35], "PBEsol": [4.34, 4.39, 4.35], "LDA": [4.36, 4.41, 4.37]}, "along b (the most polarisable axis in PBEsol)": {"static_permittivity's_numerical_range": {"r²SCAN+rVV10": [27.1, 29.2], "PBEsol": [28.7, 31.4], "LDA": [26.0, 28.2]}, "permittivity_between_fields_of_±1_MV_per_cm": {"r²SCAN+rVV10": 27.9, "PBEsol": 29.9, "LDA": 27.1}, "polarisation_gained_in_each_field_uC_per_cm2": {"r²SCAN+rVV10": [2.42, 2.35], "PBEsol": [2.62, 2.5], "LDA": [2.36, 2.26]}, "energy_stored_in_each_field_J_per_cm3": {"r²SCAN+rVV10": [1.21, 1.17], "PBEsol": [1.31, 1.24], "LDA": [1.19, 1.12]}}, "soft_mode_along_a_b_c_per_cm": {"r²SCAN+rVV10": [237, 210, 213], "PBEsol": [143, 53, 206], "LDA": [155, 54, 213]}, "its_share_of_the_ions'_permittivity": {"r²SCAN+rVV10": [0.09, 0.1, 0.11], "PBEsol": [0.11, 0.08, 0.14], "LDA": [0.12, 0.08, 0.11]}, "the_cell's_lowest_and_highest_optical_vibration_per_cm": {"PBEsol": [52, 1399]}, "gap_eV": {"r²SCAN+rVV10": 4.41, "PBEsol": 3.85, "LDA": 3.88, "HSE06": 5.48, "dielectric-dependent hybrid": 6.05}, "dielectric-dependent_hybrid's_share_of_exact_exchange": 0.229, "space_group": {"r²SCAN+rVV10": "P1, with a polar distortion", "PBEsol": "P1, with a polar distortion", "LDA": "P1, with a polar distortion"}, "a_b_c_A": {"r²SCAN+rVV10": [4.088, 4.106, 4.09], "PBEsol": [4.081, 4.099, 4.08], "LDA": [4.041, 4.062, 4.04]}, "angles_deg": {"r²SCAN+rVV10": [89.3, 90.9, 91.1], "PBEsol": [89.3, 90.9, 91.2], "LDA": [89.3, 90.9, 91.3]}, "volume_per_formula_unit_A3": {"r²SCAN+rVV10": 68.63, "PBEsol": 68.22, "LDA": 66.28}, "mean_polar_shift_of_Zr_along_a_b_c_A": {"r²SCAN+rVV10": [-0.038, 0.056, 0.03], "PBEsol": [-0.035, 0.054, 0.028], "LDA": [-0.036, 0.049, 0.027]}, "polarisation_of_the_ions'_shifts_by_formal_charges_uC_per_cm2": {"r²SCAN+rVV10": 24.0, "PBEsol": 23.5, "LDA": 23.5}, "mean_angle_at_the_anions_that_join_octahedra_deg": {"r²SCAN+rVV10": 153.8, "PBEsol": 153.3, "LDA": 152.5}, "what_explains_them_in_r²SCAN+rVV10": {"by_element": {"Sr": {"mean_bond_A": 2.662, "shortest_bond_A": 2.425, "coordination": 7.7, "largest_shift_A": 0.47, "mean_PBEsol_born_charge_along_a_b_c_e": [2.49, 2.54, 2.5]}, "Zr": {"mean_bond_A": 2.077, "shortest_bond_A": 1.888, "coordination": 5.6, "largest_shift_A": 0.15, "mean_PBEsol_born_charge_along_a_b_c_e": [5.48, 5.48, 5.5]}, "C": {"mean_bond_A": 1.293, "shortest_bond_A": 1.288, "coordination": 3.0, "largest_shift_A": 1.18, "mean_PBEsol_born_charge_along_a_b_c_e": [1.89, 3.11, 2.6]}, "O": {"largest_shift_A": 0.77, "mean_PBEsol_born_charge_along_a_b_c_e": [-2.51, -2.57, -2.54]}}, "framework's_bonds": {"ideal": 48, "lost": 3, "new": 0}, "valence_edge": {"over_the_mean_potential_at_the_oxygen_cores_eV": 121.72, "elements'_shares": {"O": 0.95}}, "conduction_edge": {"over_the_mean_potential_at_the_oxygen_cores_eV": 126.13, "elements'_shares": {"Zr": 0.85, "Sr": 0.08, "O": 0.07}}}, "changes": {"from": "perovskite SrZrO₃, stress-free", "1000 over the mean static permittivity": {"r²SCAN+rVV10": 7.9, "PBEsol": 7.6, "LDA": 7.8, "methods_agree_on_the_sign": "yes"}, "the permittivity between fields of ±1 MV/cm along the most polarisable axis": {"r²SCAN+rVV10": -8.0, "PBEsol": -9.5, "LDA": -8.0, "methods_agree_on_the_sign": "yes"}, "the gap, in eV": {"r²SCAN+rVV10": 0.11, "PBEsol": 0.09, "LDA": 0.08, "HSE06": 0.13, "dielectric-dependent hybrid": 0.28, "methods_agree_on_the_sign": "yes"}}, "r²SCAN+rVV10_structure": {"cell_A": [[8.175, -0.077, -0.065], [-0.077, 8.212, 0.048], [-0.065, 0.048, 8.18]], "fractional_positions": {"Sr": "0.9738 0.0035 0.0059; 0.0315 0.9975 0.5101; 0.9755 0.5415 0.0136; 0.0192 0.4662 0.4976; 0.4744 0.0314 0.9757; 0.5083 0.0060 0.4966; 0.4814 0.5112 0.9945; 0.5124 0.4768 0.5093", "Zr": "0.2529 0.2526 0.2518; 0.2524 0.7465 0.2497; 0.2540 0.7546 0.7456; 0.7536 0.2501 0.2442; 0.7470 0.2581 0.7573; 0.7433 0.7554 0.2559; 0.7500 0.7503 0.7466", "C": "0.1501 0.2987 0.8276", "O": "0.2039 0.2248 0.9575; 0.0033 0.2030 0.2811; 0.2877 0.9979 0.2612; 0.2867 0.2831 0.4792; 0.0408 0.2266 0.7357; 0.2985 0.9776 0.7044; 0.2944 0.7619 0.9971; 0.9988 0.7854 0.2177; 0.2113 0.4970 0.2026; 0.2050 0.7052 0.4992; 0.0035 0.7817 0.7909; 0.1912 0.4483 0.7982; 0.8186 0.2810 0.0003; 0.5026 0.2791 0.1945; 0.7078 0.0016 0.2020; 0.7307 0.2249 0.5002; 0.5219 0.2931 0.7914; 0.7260 0.0028 0.7895; 0.7226 0.7112 0.0009; 0.4985 0.7070 0.2973; 0.7882 0.5011 0.2839; 0.7740 0.8129 0.5017; 0.5003 0.6883 0.7211; 0.8039 0.5041 0.7104"}}, "run_times": ["a search with the learned potential PET-MAD (40 atoms): 182 s on 16 vCPUs (Intel Xeon).", "PBEsol relaxation in VASP, 4 runs (40 atoms): 295 to 422 s each on 32 vCPUs (AMD EPYC, Intel Xeon).", "PBEsol forces on displaced atoms in VASP, 13 runs (40 atoms): 1,138 to 1,873 s each on 32 vCPUs (AMD EPYC, Intel Xeon).", "r²SCAN+rVV10 relaxation in VASP (40 atoms): 1,278 s on 32 vCPUs (Intel Xeon).", "PBEsol permittivity and Born charges by perturbation theory in VASP, 2 runs (40 atoms): 1,489 to 1,610 s each on 32 vCPUs (AMD EPYC).", "r²SCAN+rVV10 forces on displaced atoms in VASP, 12 runs (40 atoms): 718 to 2,199 s each on 32 vCPUs (AMD EPYC, Intel Xeon).", "LDA relaxation in VASP (40 atoms): 362 s on 32 vCPUs (AMD EPYC).", "LDA forces on displaced atoms in VASP, 10 runs (40 atoms): 152 to 1,706 s each on 32 vCPUs (AMD EPYC, Intel Xeon).", "r²SCAN+rVV10 relaxation under constant forces in VASP, 2 runs (40 atoms): 1,170 to 1,495 s each on 32 vCPUs (AMD EPYC).", "r²SCAN+rVV10 levels on a fine mesh in VASP (40 atoms): 778 s on 32 vCPUs (AMD EPYC).", "PBEsol relaxation under constant forces in VASP, 2 runs (40 atoms): 261 to 787 s each on 32 vCPUs (AMD EPYC, Intel Xeon).", "PBEsol levels on a fine mesh in VASP, 2 runs (40 atoms): 405 to 672 s each on 32 vCPUs (AMD EPYC, Intel Xeon).", "LDA permittivity and Born charges by perturbation theory in VASP (40 atoms): 1,154 s on 32 vCPUs (AMD EPYC).", "LDA relaxation under constant forces in VASP, 2 runs (40 atoms): 271 to 347 s each on 32 vCPUs (Intel Xeon).", "LDA levels on a fine mesh in VASP (40 atoms): 475 s on 32 vCPUs (Intel Xeon).", "HSE06 single point in VASP (40 atoms): 1,935 s on 32 vCPUs (Intel Xeon).", "dielectric-dependent hybrid single point in VASP (40 atoms): 1,164 s on 32 vCPUs (AMD EPYC)."]}